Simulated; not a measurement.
{"formula": "LiAcNH", "space_group": "P4/nmm", "property": "orbital make-up of the electronic states", "method": {"name": "r²SCAN, with Löwdin's projections of the states", "program": "our DFT code", "known_error": "In our tests on 61 crystals, our DFT code and VASP agreed within 0.05 eV on a centre and 1 point on a share nine times in ten, but another choice of orbitals often changes a share by 10 to 60% of itself, and typically moves a centre by 0.1 eV, or by 0.3 for an early metal's d and 0.7 for a metal's p."}, "notes": ["Our DFT code projects the states on free atoms' orbitals, made orthogonal by Löwdin's method, and our own script averages over energy, so counts and shares are approximate.", "A shell's centre is the mean energy of the middle 80% of its filled states, over all its element's atoms, and its marks are the means around their 10% and 90% points. Its count includes its share of the bonds, so a formally empty shell has one too.", "What a shell has below the lowest energy that is counted, as in the 2s bands of N, O and F, is left out, so its count can be short.", "Energies are from the valence-band top, and states are counted down to −12 eV. A shell may have gaps between its marks, so its centre is a mean and needn't be a level. Weight in a distant band can pull a mark far out, and the centre too.", "The shares of the highest filled and the lowest empty state are means over any states that are degenerate with them. Those within 0.3 eV can differ, since a flatter band nearby can outweigh that state.", "The rest of the states lies in shells that aren't named, such as most elements' outer s, or in no orbital, as between the atoms. Most metals' empty p shells aren't projected on, so their neighbours' counts and shares take in part of that weight.", "The d shell of Ac is wide enough to take in part of the neighbours' states, so its weight in the filled states can be too high.", "The f shell of Ac is empty in the free atom, so its count is mixed in from other states, and its weight in the filled states depends much on the projection.", "r²SCAN puts the empty f levels of Ac too low, so their share of the lowest empty states can be too high.", "The values leave out spin–orbit coupling.", "The remaining notes are on the crystal's structure and ground state.", "With spin–orbit coupling a gap in r²SCAN is usually too narrow, so it needn't be nearer the real one than the gap without."], "structure": {"origin_choice": 2, "cell": {"a": 3.859, "c": 7.743}, "sites": [["Li", "2c", 0.25, 0.25, 0.0931], ["Ac", "2c", 0.25, 0.25, 0.6743], ["N", "2c", 0.25, 0.25, 0.3552], ["H", "2a", 0.75, 0.25, 0]], "relaxed_in": "r²SCAN", "starting_structure": "a calculated one from the Alexandria database"}, "values": {"filled_shells": {"Ac 6d": {"electrons_per_atom": 1.6, "centre_eV": -2.26, "lower_mark_eV": -8.3, "upper_mark_eV": -0.8}, "Ac 5f": {"electrons_per_atom": 0.5, "centre_eV": -2.18, "lower_mark_eV": -9.1, "upper_mark_eV": -0.6}, "N 2p": {"electrons_per_atom": 4.0, "centre_eV": -1.32, "lower_mark_eV": -2.2, "upper_mark_eV": -0.6}, "H 1s": {"electrons_per_atom": 1.4, "centre_eV": -3.72, "lower_mark_eV": -5.1, "upper_mark_eV": -1.8}}, "shares_within_0.3_eV_of_the_valence_band_top_percent": {"N 2p": 79, "Ac 5f": 10, "Ac 6d": 4, "the rest": 7}, "shares_within_0.3_eV_of_the_conduction_band_bottom_percent": {"Ac 6d": 92, "Ac 5f": 4, "N 2p": 2, "H 1s": 1}, "shares_of_the_highest_filled_state_percent": {"N 2p": 81, "Ac 5f": 11, "Ac 6d": 1, "the rest": 7}, "shares_of_the_lowest_empty_state_percent": {"Ac 6d": 98, "Ac 5f": 2}}, "ground_state": {"method": "r²SCAN", "program": "our DFT code", "energy_above_hull_meV_per_atom": 0, "magnetic_order": "none"}, "notes_on_the_results": {"notes": ["The remaining notes are on the crystal's structure and ground state.", "At its size, the gap in r²SCAN is typically 20 to 40% too narrow, by our tests, and can be under half the real one."]}, "run_times": {"this_property": ["Our DFT code, r²SCAN single point with density of states (8 atoms, 256 k-points, 1,372-point k-mesh for the density of states): 45 s on 4 vCPUs (Intel Xeon)."]}}